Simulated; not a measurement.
{"formula": "Ti4Nb3Sn", "space_group": "P4/mmm", "property": "Bader charges", "method": {"name": "r²SCAN, with Bader's analysis of the density", "program": "our DFT code", "known_error": "In our tests on over 100 crystals, our DFT code's and VASP's mean charges of an element differed by 0.01 e in the median, and by about 0.3 e at most, in perchlorates, where our DFT code's match a calculation with all the electrons."}, "notes": ["Sites are numbered by element in the order of the structure's list, and are given only where an element's atoms differ by 0.05 e or more.", "A Bader charge is not an oxidation state: in a salt it's usually smaller, and in an alloy it also counts how the atoms share the space.", "Our own script averages the atoms' charges, and gives any maximum of the density on a bond between two like atoms of a non-metal or metalloid to those atoms.", "Electrons between the atoms, as in an electride, count as an atom's unless the density has a maximum there.", "The values leave out spin–orbit coupling.", "The remaining notes are on the crystal's structure and ground state.", "r²SCAN can give a metal moments that are too large, or that the real one lacks, and can choose the wrong order."], "values": {"mean_charges_e": {"Ti": 0.82, "Nb": -0.65, "Sn": -1.36}, "charges_of_unlike_sites_e": {"Nb1": -0.71, "Nb2": -0.46, "Nb3": -0.77}, "mean_basin_volumes_Å3": {"Ti": 12.5, "Nb": 22.1, "Sn": 26.3}}, "structure": {"cell": {"a": 4.646, "c": 6.62}, "sites": [["Ti", "4i", 0, 0.5, 0.2386], ["Nb", "1a", 0, 0, 0], ["Nb", "1b", 0, 0, 0.5], ["Nb", "1c", 0.5, 0.5, 0], ["Sn", "1d", 0.5, 0.5, 0.5]], "relaxed_in": "r²SCAN", "starting_structure": "a calculated one from the Alexandria database"}, "ground_state": {"method": "r²SCAN", "program": "our DFT code", "energy_above_hull_meV_per_atom": 49, "magnetic_order": "antiferromagnetic"}, "run_times": {"this_property": ["Our DFT code, r²SCAN single point with Bader charges (8 atoms, 640 k-points, spin-polarised): 2.5 min on 4 vCPUs (AMD EPYC)."]}}